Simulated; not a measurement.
{"formula": "YZrNi2P2", "space_group": "P6_3/mmc", "property": "relaxed structure and formation energy", "method": {"name": "r²SCAN", "program": "dft", "known_error": "On compounds other than oxides and halides in our tests, it missed measured formation enthalpies by 0.06 eV per atom and volumes by 1.6% on average. Its competing phases and elements may have used one too. Put on one zero, their energies agreed within 0.13 meV per atom in nine of ten, but about one magnetic run in fifty ended in another state."}, "notes": ["A learned potential took the relaxation's first steps, and DFT finished it. No distortion of lower symmetry was looked for, except any that an order of spins or orbitals brings, so the crystal may be unstable against one.", "The hull is built from a list of measured and predicted phases of these elements, in the same method. Most of those were relaxed by a learned potential and then loosely by DFT, which in a few left the potential's cell as it was.", "In our tests the cohesive energies of 22 transition metals missed by 0.4 eV per atom on average, and a compound carries its elements' errors in proportion.", "The states at the Fermi level are averaged over about 0.1 eV.", "Our list of phases has no other structure of this formula, so none was compared."], "values": {"formation_energy_eV_per_atom": -1.307, "energy_above_hull_meV_per_atom": 0, "cohesive_energy_eV_per_atom": 5.62, "band_gap_eV": 0.0, "states_at_fermi_level_per_eV_per_atom": 0.28, "unenhanced_sommerfeld_coefficient_mJ_per_K2_per_mol_of_atoms": 0.65, "density_g_per_cm3": 6.32, "volume_Å3_per_atom": 15.75, "magnetic_order": "none", "dimensions_of_bonding": 3, "is_polar": false, "nearest_neighbours_Å": {"Ni–P": 2.23, "Zr–Ni": 2.71, "Y–P": 2.9}, "neighbours": {"Y": "6 P at 2.90 Å and 6 Ni at 3.09 Å [YP₆ octahedron, angles 83 to 97°]", "Zr": "6 Ni at 2.71 Å and 6 P at 2.87 Å [ZrP₆ trigonal prism]", "Ni": "3 P at 2.23 Å, 3 Zr at 2.71 Å and 3 Y at 3.09 Å", "P": "3 Ni at 2.23 Å, 3 Zr at 2.87 Å and 3 Y at 2.90 Å"}, "shortest_distances_of_other_pairs_Å": {"Ni–Ni": 3.12, "Y–Zr": 3.71, "Y–Y": 3.83, "Zr–Zr": 3.83}, "lowest_mixture_of_other_formulas": [{"formula": "YNiP", "space_group": "P6_3/mmc", "share_of_atoms": 0.5, "formation_energy_eV_per_atom": -1.334, "structure_is_from": "the Materials Project"}, {"formula": "ZrNiP", "space_group": "P6_3/mmc", "share_of_atoms": 0.5, "formation_energy_eV_per_atom": -1.253, "structure_is_from": "our own calculations"}], "energy_above_that_mixture_meV_per_atom": -13}, "structure": {"cell": {"a": 3.832, "c": 14.857}, "sites": [["Y", "2a", 0, 0, 0], ["Zr", "2b", 0, 0, 0.25], ["Ni", "4f", "1/3", "2/3", 0.1451], ["P", "4f", "1/3", "2/3", 0.6265]], "relaxed_in": "r²SCAN", "before_relaxation": {"source": "a calculated one, made by putting other elements into a structure from the Materials Project or the Crystallography Open Database and relaxing it with the learned potential PET-OMat", "space_group": "P6_3/mmc", "cell": {"a": 3.865, "c": 14.661}, "sites": [["Y", "2a", 0, 0, 0], ["Zr", "2b", 0, 0, 0.25], ["Ni", "4f", "1/3", "2/3", 0.149], ["P", "4f", "1/3", "2/3", 0.6257]]}}, "notes_on_the_results": {"notes": ["Through its 6 P, Y shares faces with 2 Zr, edges with 6 Y and 6 Ni, and corners with 12 Zr and 6 Ni. Through its 6 P, Zr shares faces with 2 Y, edges with 6 Zr and 6 Ni, and corners with 12 Y and 6 Ni. Through its 3 P, Ni shares edges with 3 Y and 3 Zr, and corners with 3 Y, 3 Zr and 6 Ni (Ni–P–Ni 118°).", "The formation energy is relative to hcp Y (ferromagnetic in r²SCAN, unlike the real metal; the moments lower that metal by about 40 meV per Y atom), ω-Zr (lower in r²SCAN than its usual form), ferromagnetic fcc Ni and black P (measured enthalpies usually start from red P or else from white P, which lies higher).", "No lower state came from starting with parallel spins.", "Its electrons could fill whole bands, but these overlap the next by at least 1.50 eV."]}, "run_times": {"relaxation_and_ground_state": ["r²SCAN single point, 4 runs (12 atoms): from 12 s (243 k-points, light settings) to 37 s (676 k-points) on 4 vCPUs (Intel Xeon), summing to 79 s.", "r²SCAN single point (12 atoms, 243 k-points, spin-polarised, light settings): 3 s on one H100 GPU.", "r²SCAN relaxation (12 atoms, 300 k-points, 6 steps): 6 s on 16 vCPUs (AMD EPYC).", "r²SCAN single point with band energies (12 atoms, 300 k-points, bands at 123 k-points): 18 s on 4 vCPUs (Intel Xeon 6975P-C).", "Together these used 8.1 vCPU-minutes and 3 s of an H100."]}}